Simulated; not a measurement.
{"formula": "K2Pb2US6", "space_group": "C2/m", "property": "orbital make-up of the electronic states", "method": {"name": "r²SCAN+rVV10, with Löwdin's projections of the states", "program": "our DFT code", "known_error": "In our tests on 61 crystals, our DFT code and VASP agreed within 0.05 eV on a centre and 1 point on a share nine times in ten, but another choice of orbitals often changes a share by 10 to 60% of itself, and typically moves a centre by 0.1 eV, or by 0.3 for an early metal's d and 0.7 for a metal's p."}, "notes": ["Our DFT code projects the states on free atoms' orbitals, made orthogonal by Löwdin's method, and our own script averages over energy, so counts and shares are approximate.", "A shell's centre is the mean energy of the middle 80% of its filled states, over all its element's atoms, and its marks are the means around their 10% and 90% points. Its count includes its share of the bonds, so a formally empty shell has one too.", "Energies are from the valence-band top, and states are counted down to −12 eV, or −17 for K 3p, Pb 6s, Pb 6p, U 6d and S 3p. A shell may have gaps between its marks, so its centre is a mean and needn't be a level. Weight in a distant band can pull a mark far out, and the centre too.", "In reality the 5f states of U are much changed by spin–orbit coupling and by correlation, which are left out, so their figures are only a rough guide.", "The shares of the highest filled and the lowest empty state are means over any states that are degenerate with them. Those within 0.3 eV can differ, since a flatter band nearby can outweigh that state.", "The rest of the states lies in shells that aren't named, such as most elements' outer s, or in no orbital, as between the atoms. Most metals' empty p shells aren't projected on, so their neighbours' counts and shares take in part of that weight.", "The d shell of U is wide enough to take in part of the neighbours' states, so its weight in the filled states can be too high.", "These states are calculated without spin–orbit coupling, which would split Pb 6p.", "The remaining notes are on the crystal's structure and ground state.", "Without spin–orbit coupling, the gap in r²SCAN+rVV10 of a compound of Pb, Bi or Po can be far wider than the real one, as it is in PbTe and Bi₂Te₃.", "With spin–orbit coupling a gap in r²SCAN+rVV10 is usually too narrow, so it needn't be nearer the real one than the gap without."], "values": {"filled_shells": {"K 3p": {"electrons_per_atom": 6.0, "centre_eV": -13.08, "lower_mark_eV": -13.2, "upper_mark_eV": -12.8}, "Pb 6s": {"electrons_per_atom": 1.9, "centre_eV": -6.25, "lower_mark_eV": -9.0, "upper_mark_eV": -0.5}, "Pb 6p": {"electrons_per_atom": 1.5, "centre_eV": null, "lower_mark_eV": null, "upper_mark_eV": -1.4}, "U 6d": {"electrons_per_atom": 2.9, "centre_eV": null, "lower_mark_eV": null, "upper_mark_eV": -1.0}, "U 5f": {"electrons_per_atom": 2.7, "centre_eV": -1.14, "lower_mark_eV": -2.3, "upper_mark_eV": -0.3}, "S 3p": {"electrons_per_atom": 4.6, "centre_eV": -1.73, "lower_mark_eV": -3.3, "upper_mark_eV": -0.6}}, "shares_within_0.3_eV_of_the_valence_band_top_percent": {"S 3p": 55, "U 5f": 24, "Pb 6s": 16, "U 6d": 3, "Pb 6p": 1, "the rest": 2}, "shares_within_0.3_eV_of_the_conduction_band_bottom_percent": {"U 5f": 95, "S 3p": 2, "Pb 6p": 2, "the rest": 1}, "shares_of_the_highest_filled_state_percent": {"S 3p": 53, "U 5f": 29, "Pb 6s": 16, "the rest": 2}, "shares_of_the_lowest_empty_state_percent": {"U 5f": 98, "Pb 6p": 1, "the rest": 1}}, "structure": {"cell": {"a": 7.282, "b": 12.221, "c": 7.621, "beta": 109.34}, "sites": [["K", "4g", 0, 0.1799, 0], ["Pb", "4h", 0, 0.3331, 0.5], ["U", "2c", 0, 0, 0.5], ["S", "4i", 0.2142, 0, 0.2955], ["S", "8j", 0.2194, 0.1495, 0.7044]], "relaxed_in": "r²SCAN+rVV10", "starting_structure": "a calculated one from the Alexandria database"}, "ground_state": {"method": "r²SCAN+rVV10", "program": "our DFT code", "energy_above_hull_meV_per_atom": 39, "magnetic_order": "none"}, "notes_on_the_results": {"notes": ["Part of Pb 6p lies far down, among the s bands, which pull its lower mark down to −11.5 eV, and can pull its centre too, which comes out at −3.68 eV, so neither is given as a value.", "Part of U 6d lies far down, among the s bands, which pull its lower mark down to −11.7 eV, and can pull its centre too, which comes out at −4.46 eV, so neither is given as a value.", "The highest energy at which K 3p holds most of the states is −12.95 eV, and the next band begins 0.30 eV above that."]}, "run_times": {"this_property": ["Our DFT code, r²SCAN+rVV10 single point with density of states (11 atoms, 100 k-points, 800-point k-mesh for the density of states): 48 s on 16 vCPUs (Intel Xeon)."]}}